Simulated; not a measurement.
{"step": "CH3C(O)CHCHCHC* → CH3C(O)CHCCHC* + H*", "face": "Ru(0001)", "about": "Part of a network of reactions for the thermal atomic layer deposition of Ru on itself. The slab was cut from the crystal at rev-vdW-DF2's lattice (a = 2.711, c = 4.276 Å), and is 6.4 Å thick, with its lowest 50% of atoms held. In rev-vdW-DF2's tests of this slab with Cl, CO and an adatom, a finer k-mesh than the energies' moved an energy of adsorption by up to 0.01 eV (0.5%), a wider cell (where the site was the same) by 0.01 eV (0.6%), and more held layers by 0.07 eV (3.3%), where the percentages are of those energies' mean size.", "method": "Plane-wave PAW DFT in our DFT code. rev-vdW-DF2 made the structures and vibrations, from starts that learned potentials proposed, and r²SCAN+rVV10, optB88-vdW and RPBE are single points on those structures. optB88-vdW is close kin to rev-vdW-DF2, so their agreement shows little, and RPBE has no dispersion, so it binds large fragments too weakly. A star marks what is adsorbed. Each fragment is alone in its cell on a clean face, where a film that grows is crowded and rough. Energies are electronic, with no zero-point energy unless they say so. The slab is Ru64, with its lowest 32 atoms held, in a cell of 1.02 nm² by 25 Å, with a dipole correction. Its k-mesh is 2×2 shifted for structures and 3×3 shifted for energies, which are extrapolated from a Gaussian smearing of 0.2 eV. Each energy had a search for lower electronic states. rev-vdW-DF2's also tested for a magnet, and the other methods have spin only where it found one. Wavenumbers are with the slab held still, so by the reduced mass the stretch of a bond to one of its atoms is too low, by up to about half where that atom is much the lighter. Reactants and products are each at their lowest found, and apart, from runs that aren't among those timed here. Atoms count as bonded within 1.22 times the sum of their covalent radii plus 0.1 Å, and hollows of different stacking aren't told apart.", "search": "The learned potential PET-MAD began 18 scans and 40 guesses with the bonds half made, and refined the lowest, which it also tried at 24 other places. Another learned potential climbed from 32 copies of the lowest tops. DFT tried 1 of the lowest paths, and a lower one may exist. Moves between sites and conformers are taken to be faster than the step. One calculator jumped between all these structures, which is the likely cause of any warning on its trajectory's energy.", "known_errors": ["Against 15 barriers of small molecules on Ru, Rh, Ir and NiAl, derived from measurements (three are those of functionals that match molecular beams, one of them RPBE), the mean absolute error was 0.41 eV (46% of the mean size) in rev-vdW-DF2, 0.50 (55%) in r²SCAN+rVV10, 0.35 (39%) in optB88-vdW and 0.16 (18%) in RPBE. On average rev-vdW-DF2 put the 7 from the gas 0.56 eV (77%) too low, the 5 splittings on the surface 0.29 eV (31%) too low and the 3 recombinations 0.28 eV (22%) too high. In rev-vdW-DF2, 29 differences between them of over 0.2 eV (0.87 on average) were 58% off, and 86% had the right sign. So rev-vdW-DF2 missed our pass mark (0.2 eV and 25%, with differences under 50% off and 85% right in sign). RPBE met it. Trends between faces are barely tested. No measured case had a halogen, a precursor or a large ligand, or was on Mo or a silicide.", "A random 162 steps were searched again on PET-MAD alone, about three times as hard and from another seed. In rev-vdW-DF2 its top was over 0.1 eV lower (about 14% of a typical barrier) in 24, and that much higher in 11. Only 10 of the lower ones were converged saddles that lead to the products, and those were at most 0.5 eV lower.", "As a test of the program alone, VASP made r²SCAN+rVV10 single points on the same structures for 1099 steps of smaller fragments without spin. Its barriers differed from our DFT code's by a mean 0.004 eV (0.6% of their mean size), and by at most 0.03."], "outcome": "The top is a saddle that was converged on DFT's forces, with a negative curvature along its mode. DFT relaxations from its two sides gave the structures before and after it. Those could stop at 0.05 eV/Å, so either may be a shelf and no true minimum.", "top_above_the_reactants_eV": {"rev-vdW-DF2": 0.33, "r²SCAN+rVV10": 0.32, "optB88-vdW": 0.4, "RPBE": 0.33, "range": "0.08 eV, 23% of their mean size (0.08 eV without RPBE)"}, "reaction_energy_eV": {"rev-vdW-DF2": -0.26, "r²SCAN+rVV10": -0.3, "optB88-vdW": -0.18, "RPBE": -0.27, "range": "0.12 eV, 48% of their mean size (0.12 eV without RPBE)", "signs": "agree"}, "rates": {"about": "By transition-state theory, at kT/h over the highest in free energy of the top and the two sides, with no tunnelling, diffusion or count of equivalent paths. Where two fragments meet, a constant is per site, and is to be multiplied by both coverages. The adsorbate's atoms vibrate harmonically on a rigid slab, with imaginary modes and those under 50 cm⁻¹ raised to that, which understates the entropy of what is loosely bound.", "°C": [200, 300, 400], "forward": {"rev-vdW-DF2_zero_point_change_to_the_top_eV": -0.17, "rev-vdW-DF2_prefactor_over_the_top_at_300_°C_per_s": "1.2e+13", "log10_rate_constant_per_s": {"rev-vdW-DF2": [11.3, 11.7, 12.0], "r²SCAN+rVV10": [11.5, 11.8, 12.1], "optB88-vdW": [10.5, 11.0, 11.4], "RPBE": [11.3, 11.7, 12.0], "range": [1.0, 0.8, 0.7], "range_without_RPBE": [1.0, 0.8, 0.7]}}, "backward": {"rev-vdW-DF2_zero_point_change_to_the_top_eV": -0.02, "rev-vdW-DF2_prefactor_over_the_top_at_300_°C_per_s": "1.1e+13", "log10_rate_constant_per_s": {"rev-vdW-DF2": [6.9, 8.0, 8.8], "r²SCAN+rVV10": [6.6, 7.7, 8.6], "optB88-vdW": [6.9, 8.0, 8.8], "RPBE": [6.8, 7.9, 8.7], "range": [0.3, 0.3, 0.2], "range_without_RPBE": [0.3, 0.3, 0.2]}}}, "in_rev-vdW-DF2": {"apart": {"CH3C(O)CHCHCHC*": "C to 3 Ru; C to 1 Ru (×4); O to 2 Ru", "CH3C(O)CHCCHC*": "C to 3 Ru; C to 1 Ru (×2); C to 2 Ru; O to 1 Ru", "H*": "H to 3 Ru"}, "along_the_path": {"before": {"eV_against_the_top_on_the_structures_mesh": -0.33, "parting_C4–H5_Å": 1.14, "bonded": "C to 3 Ru; C to 1 Ru (×3); C to 2 Ru; H to 1 Ru; O to 1 Ru"}, "top": {"eV_against_the_top_on_the_structures_mesh": 0.0, "parting_C4–H5_Å": 1.58, "bonded": "C to 3 Ru; C to 1 Ru (×2); C to 2 Ru; H to 1 Ru; O to 1 Ru"}, "after": {"eV_against_the_top_on_the_structures_mesh": -0.58, "parting_C4–H5_Å": 2.93, "bonded": "C to 3 Ru; C to 1 Ru (×2); C to 2 Ru; H to 3 Ru; O to 1 Ru"}}, "at_the_top": {"bonds_to_the_slab_Å": {"C1–Ru(s)": [2.0, 2.02, 2.09], "C2–Ru(s)": [2.17], "C4–Ru(s)": [2.1, 2.28], "H5–Ru(s)": [1.68], "C6–Ru(s)": [2.25], "O13–Ru(s)": [2.06]}, "own_bonds_Å": {"C1–C2": 1.44, "C2–C4": 1.45, "C4–C6": 1.46, "C6–C8": 1.43, "C8–C9": 1.51, "C8–O13": 1.3}, "bader_charge_e": -1.15, "bader_charges_e": {"C1": -0.5, "C2": -0.08, "C4": -0.21, "C6": -0.12, "C8": 0.69, "C9": 0.01, "O13": -1.08}, "work_function_eV": {"clean": 5.3, "with_it": 4.54}, "d_band_centre_of_the_bonded_atoms_when_clean_eV": -1.46, "largest_move_of_a_slab_atom_Å": 0.15, "wavenumbers_cm-1": "834i 66 101 151 178 220 295 314 333 400 452 465 466 506 510 554 572 667 798 821 884 967 985 1052 1125 1154 1178 1272 1334 1343 1396 1401 1429 1787 2906 2961 3019 3027 3041", "structure_Å": "C1 0.00 0.00 1.25; C2 1.13 -0.35 2.08; H3 1.05 -1.09 2.88; C4 2.43 0.18 1.70; H5 2.46 1.76 1.75; C6 3.62 -0.48 2.22; H7 3.45 -1.41 2.79; C8 4.92 0.09 2.39; C9 5.95 -0.66 3.18; H10 5.69 -1.72 3.32; H11 6.94 -0.59 2.69; H12 6.05 -0.17 4.16; O13 5.22 1.32 2.08; Ru(s) -1.40 -0.91 0.11; Ru(s) 1.39 -0.94 0.00; Ru(s) -0.02 1.59 0.05; Ru(s) 2.68 1.52 0.10; Ru(s) 4.10 -0.92 0.07; Ru(s) 5.42 1.47 0.03"}}, "run_times": ["a search for a fragment's poses with the learned potential PET-MAD (77 atoms): 477 s on 16 vCPUs (AMD EPYC).", "a search for a step's saddles with the learned potential PET-MAD (77 atoms): 647 s on 16 vCPUs (AMD EPYC).", "rev-vdW-DF2 search for a saddle and its ends in our DFT code, with the learned potential PET-MAD choosing the steps (77 atoms): 333 s on 16 vCPUs (AMD EPYC).", "rev-vdW-DF2 relaxation of a slab in our DFT code (64 atoms): 29 s on 16 vCPUs (AMD EPYC).", "rev-vdW-DF2 single point on a slab in our DFT code, with a search for lower electronic states, 3 runs (64 to 77 atoms): 18 to 319 s each on 16 vCPUs (AMD EPYC).", "r²SCAN+rVV10 single point on a slab in our DFT code, with a search for lower electronic states, 2 runs (64 to 77 atoms): 115 to 621 s each on 16 vCPUs (AMD EPYC, Intel Xeon).", "optB88-vdW single point on a slab in our DFT code, with a search for lower electronic states, 2 runs (64 to 77 atoms): 35 to 65 s each on 16 vCPUs (AMD EPYC).", "RPBE single point on a slab in our DFT code, with a search for lower electronic states, 2 runs (64 to 77 atoms): 31 to 55 s each on 16 vCPUs (AMD EPYC).", "searches for saddles and their ends with a learned potential, and not DFT (77 atoms): 10 s on one shared H100.", "rev-vdW-DF2 force constants of an adsorbate by finite differences in our DFT code, 3 runs (77 atoms): 500 to 1,979 s each on 16 vCPUs (Intel Xeon)."]}